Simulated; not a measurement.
{"formula": "HfZn2Sn", "space_group": "P4/mmm", "property": "Mössbauer parameters", "of": {"nucleus": "119Sn"}, "method": {"name": "r²SCAN", "program": "dft", "known_error": "In our tests its isomer shifts missed 27 measured ones by 0.12 mm/s on average, and its splittings were typically a quarter off, and too large for tin(II)."}, "notes": ["The parameters are for atoms at rest. Velocities are for the γ ray of 23.87 keV. The splitting has the sign of eQVzz, for the excited level's tabulated quadrupole moment Q of −132 mb (Stone, IAEA, INDC(NDS)-0833, 2021).", "The isomer shift is against CaSnO₃ or SnO₂, from the density at the nucleus by a straight line that is fitted to the measured shifts of 27 sites. How well it ranks similar crystals hasn't been tested.", "Spin–orbit coupling is left out, which can move the gradients at and beside Hf and Sn. In our tests it moved some heavy elements' by next to nothing, and Bi's in Bi₂Se₃ by over half.", "The remaining notes are on the crystal's structure and ground state.", "r²SCAN puts grey tin, the reference for Sn, about 0.1 eV per atom too far below white tin, the metal (against the real difference in Mehl et al., arXiv:2010.07168). So a metal's formation energy can be about 0.1 eV too high for each Sn atom, as our fit to measured intermetallics also finds, with a wide scatter. That changes its energy above the hull only where elemental Sn is a competing phase."], "structure": {"cell": {"a": 4.155, "c": 4.122}, "sites": [["Hf", "1a", 0, 0, 0], ["Zn", "2e", 0, 0.5, 0.5], ["Sn", "1c", 0.5, 0.5, 0]], "relaxed_in": "r²SCAN", "starting_structure": "a calculated one from the Alexandria database"}, "values": {"sites": {"Sn": {"isomer_shift_mm_per_s": 1.73, "quadrupole_splitting_mm_per_s": -1.58, "Vzz_1e21_V_per_m2": 19.0, "asymmetry": 0, "Vzz_axis": "along c"}}}, "ground_state": {"method": "r²SCAN", "program": "dft", "energy_above_hull_meV_per_atom": 13, "magnetic_order": "none"}, "notes_on_the_results": {"notes": ["By Löwdin's projections, Sn's valence shell holds 1.45 s and 3.40 p electrons, of which the p orbital along the axis of Vzz holds 1.07 electrons, and the two across it 1.16 each on average. These counts move charge from anions to cations, so they compare only between sites with like neighbours, and to about 0.03 electron. In our tests an imbalance of under 0.2 electron followed the gradient poorly. In a few test crystals an s electron was worth about +3.6 mm/s of shift, and a p electron −0.4."]}, "run_times": {"this_property": ["r²SCAN single point with electric field gradients (4 atoms, 13,718 k-points): 14 s on 16 vCPUs (AMD EPYC).", "r²SCAN single point with electric field gradients (4 atoms, 5,488 k-points): 35 s on 4 vCPUs (AMD EPYC).", "r²SCAN single point (4 atoms, 2,816 k-points): 25 s on 4 vCPUs (AMD EPYC).", "Together these used 7.7 vCPU-minutes."]}}